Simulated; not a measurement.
{"formula": "NiRhGa2", "space_group": "P4/mmm", "property": "optical response and colour of a metal", "method": {"name": "r²SCAN", "program": "dft", "known_error": "In our tests on 21 metals, its reflectance near 633 nm missed the measured one by 4 percentage points in the median, but by 19 to 28 in copper, TiN and AuAl₂, and in an earlier test by 38 in VN."}, "notes": ["The spectrum is that of independent particles, without local fields or spin–orbit coupling. The free electrons' damping isn't calculated, but taken as 0.1 eV. The transitions between bands are smeared by 0.1 eV, and their lifetimes, which would smooth peaks and dips, are left out.", "A reflectance is a flat surface's at normal incidence, and the colour is that of its mirror reflection in daylight. They and ε are means over polarisations. The film is free-standing and has that mean ε, and the sunlight is AM1.5G. The sphere is far smaller than the wavelength, and a value for a range is a mean over photon energy. The dip is the lowest clear local minimum from 390 to 750 nm, and its place is only rough.", "The lowest plasmon is taken as the first energy at which ε₁ rises through zero with an ε₂ under 2, or under 5 if that zero is sharp. The strongest peak of energy loss can lie far higher. Over 8 eV ε₁ often grazes zero, so the plasmon can be many eV wide, and another zero could have counted. Its energy hasn't been tested against measurement."], "structure": {"cell": {"a": 3.921, "c": 3.347}, "sites": [["Ni", "1a", 0, 0, 0], ["Rh", "1c", 0.5, 0.5, 0], ["Ga", "2e", 0, 0.5, 0.5]], "relaxed_in": "r²SCAN", "starting_structure": "a calculated one from the Alexandria database"}, "values": {"unscreened_plasma_energy_of_free_electrons_eV": 6.36, "least_unscreened_plasma_energy_over_polarisations_eV": 5.18, "polarisation_of_plasmon_and_onset": "along c", "lowest_plasmon_eV": 17.93, "interband_onset_eV": null, "reflectance_percent": {"450 nm": 52, "550 nm": 48, "633 nm": 49, "650 nm": 49}, "permittivity_at_633_nm": {"ε1": 1.6, "ε2": 13}, "dip_in_reflectance": {"wavelength_nm": 570, "reflectance_percent": 47}, "interband_ε2": {"0.5 eV": 26, "0.75 eV": 23, "1 eV": 13, "1.25 eV": 12, "1.5 eV": 11, "2 eV": 13, "3 eV": 10, "5 eV": 8.1}, "colour_CIELAB": {"L*": 75, "a*": 1, "b*": -3, "C*": 3}, "sunlight_absorbed_by_an_opaque_piece_percent": 42, "daylight_through_a_10_nm_film_percent": 30, "width_of_hyperbolic_range_eV": 0.0, "absorption_of_a_small_sphere_in_water_um2_per_um3": {"400 to 700 nm": 18, "700 to 1350 nm": 7.4}, "mean_interband_ε2_from_800_to_2500_nm": 16}, "ground_state": {"method": "r²SCAN", "program": "dft", "energy_above_hull_meV_per_atom": 66, "magnetic_order": "none"}, "notes_on_the_results": {"notes": ["The free electrons' plasma energy is 6.36 eV (5.2 across c and 8.2 along c). The plasmon is given for light polarised along c, where the crystal conducts best. That polarisation's ε₁ first rises through zero at 3.74 eV, but with an ε₂ of 7.7 that is too damped to count as a plasmon. The lowest zero that is sharp, or has little loss, is the plasmon at 17.93 eV.", "Up to 8 eV, the mean ε₂ of the transitions between bands has local peaks of 15 at 2.5 eV and 13 at 5.7 eV. For light polarised along c, the ε₂ of the transitions between bands is already over 1 at 0.3 eV, the lowest energy that is looked at, so no onset is given. A clear window, in which it stays under 1 just above the plasmon, is looked for only where the plasmon lies under 5 eV.", "At 633 nm, by axis, ε is 5.5 + 15i across c and −6.3 + 11i along c. Depending on the polarisation, it reflects 44% across c and 58% along c, a contrast of 15 points by the unrounded values.", "Between 0.5 and 5 eV, a small sphere of it in water absorbs with its most prominent peak at 4.08 eV, where its cross-section for each volume is 39 μm² per μm³ and ε is 0.56 + 7.7i for the polarisation that absorbs most. The sphere's plasmon needs ε₁ near −3.5 and a small ε₂.", "From 1.50 eV to 2.69 eV, ε₁ is negative for one polarisation and positive for another, and that is the widest of several such stretches. But to count as hyperbolic it has to be larger in size than ε₂ in both, and no such range is 0.05 eV wide. Within that stretch it comes nearest at 1.80 eV, where ε is 5.6 + 13i across c and −9.6 + 11i along c."]}, "run_times": {"this_property": ["r²SCAN single point with independent-particle optics (4 atoms, 1,134 k-points, 567-point k-mesh for the optics, 60 bands, k·p interpolation between the k-points): 53 s on 4 vCPUs (Intel Xeon)."]}}